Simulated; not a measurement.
{"formula": "TiSnS2", "space_group": "P3m1", "property": "optical response and colour of a metal", "method": {"name": "r²SCAN+rVV10", "program": "dft", "known_error": "In our tests on 21 metals, its reflectance near 633 nm missed the measured one by 4 percentage points in the median, but by 19 to 28 in copper, TiN and AuAl₂, and in an earlier test by 38 in VN."}, "notes": ["The spectrum is that of independent particles, without local fields or spin–orbit coupling. The free electrons' damping isn't calculated, but taken as 0.1 eV. The transitions between bands are smeared by 0.1 eV, and their lifetimes, which would smooth peaks and dips, are left out.", "Local fields would change ε most for light polarised perpendicular to its layers.", "The lowest plasmon is taken as the first energy at which ε₁ rises through zero with an ε₂ under 2, or under 5 if that zero is sharp. The strongest peak of energy loss can lie far higher."], "caution": "The crystal's structure or ground state is in some doubt; see the notes after the results.", "values": {"unscreened_plasma_energy_of_free_electrons_eV": 5.07, "least_unscreened_plasma_energy_over_polarisations_eV": 3.22, "polarisation_of_plasmon_and_onset": "across c", "lowest_plasmon_eV": 7.83, "interband_onset_eV": null, "reflectance_percent": {"450 nm": 42, "550 nm": 51, "633 nm": 53, "650 nm": 52}, "permittivity_at_633_nm": {"ε1": -2.9, "ε2": 12}, "interband_ε2": {"0.5 eV": 28, "0.75 eV": 29, "1 eV": 14, "1.25 eV": 15, "1.5 eV": 15, "2 eV": 11, "3 eV": 6.9, "5 eV": 9.5}, "plasmonic_quality_−ε1/ε2_at_633_nm": 0.25, "colour_CIELAB": {"L*": 76, "a*": 0, "b*": 9, "C*": 9}, "sunlight_absorbed_by_an_opaque_piece_percent": 46, "daylight_through_a_10_nm_film_percent": 36, "width_of_hyperbolic_range_eV": 0.0, "absorption_of_a_small_sphere_in_water_um2_per_um3": {"400 to 700 nm": 22, "700 to 1350 nm": 6.9}, "mean_interband_ε2_from_800_to_2500_nm": 20}, "structure": {"cell": {"a": 3.373, "c": 8.369}, "sites": [["Ti", "1a", 0, 0, 0], ["Sn", "1b", "1/3", "2/3", 0.4932], ["S", "1b", "1/3", "2/3", 0.1741], ["S", "1c", "2/3", "1/3", 0.8281]], "relaxed_in": "r²SCAN+rVV10", "starting_structure": "a calculated one from the Alexandria database"}, "ground_state": {"method": "r²SCAN+rVV10", "program": "dft", "energy_above_hull_meV_per_atom": 53, "magnetic_order": "none"}, "notes_on_the_results": {"notes": ["A reflectance is a flat surface's at normal incidence, and the colour is that of its mirror reflection in daylight. They and ε are means over polarisations. The film is free-standing, and the sunlight is AM1.5G. The sphere is far smaller than the wavelength, and a value for a range is a mean over photon energy.", "The crystal is so anisotropic that the film is calculated from the whole tensor of ε, and not from its mean. The film's value is the daylight that passes through flat grains which are much wider than the wavelength, averaged over all their orientations, for unpolarised light that falls face on. A single crystal 10 nm thick would pass 32 to 42%, depending on its orientation. A film whose grains are far smaller than its thickness would pass 37%, by Bruggeman's effective medium. We haven't tested either model of the grains against a measured film, and grains of a size between them can give a value outside both.", "The free electrons' plasma energy is 5.07 eV (5.8 across c and 3.2 along c). The plasmon is given for light polarised across c, where the crystal conducts best. That polarisation's ε₁ first rises through zero at 3.35 eV, but with an ε₂ of 6.4 that is too damped to count as a plasmon. The lowest zero that is sharp, or has little loss, is the plasmon at 7.83 eV. By axis, the lowest plasmons are: 7.83 eV (a zero at 3.35 eV is too damped) across c and none under 8 eV (a zero at 1.08 eV is too damped) along c.", "Up to 8 eV, the mean ε₂ of the transitions between bands has local peaks of 29 at 0.6 eV, 17 at 1.4 eV and 12 at 4.8 eV. For light polarised across c, the ε₂ of the transitions between bands is already over 1 at 0.3 eV, the lowest energy that is looked at, so no onset is given. A clear window, in which it stays under 1 just above the plasmon, is looked for only where the plasmon lies under 5 eV.", "At 633 nm, by axis, ε is −9.0 + 15i across c and 9.2 + 5.8i along c. Depending on the polarisation, it reflects 64% across c and 30% along c, a contrast of 33 points by the unrounded values.", "Between 0.5 and 5 eV, a small sphere of it in water absorbs with its most prominent peak at 3.20 eV, where its cross-section for each volume is 36 μm² per μm³ and ε is −1.3 + 6.3i for the polarisation that absorbs most. By 5 eV that cross-section has risen further, to 60. The sphere's plasmon needs ε₁ near −3.5 and a small ε₂.", "From 1.09 eV to 3.35 eV, ε₁ is negative for one polarisation and positive for another, and that is the widest of several such stretches. But to count as hyperbolic it has to be larger in size than ε₂ in both, and no such range is 0.05 eV wide. Within that stretch it comes nearest at 2.12 eV, where ε is −8.7 + 11i across c and 9.1 + 6.9i along c.", "The remaining notes are on the crystal's structure and ground state.", "Another structure of this formula, one from Alexandria in space group R-3m, lies 22 meV per atom below the crystal."]}, "run_times": {"this_property": ["r²SCAN+rVV10 single point with independent-particle optics (4 atoms, 882 k-points, 50 bands, k·p interpolation between the k-points): 71 s on 4 vCPUs (Intel Xeon)."]}}